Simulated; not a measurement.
{"formula": "ZrPdAu", "space_group": "I4mm", "property": "Bader charges", "method": {"name": "r²SCAN, with Bader's analysis of the density", "program": "our DFT code", "known_error": "In our tests on over 100 crystals, our DFT code's and VASP's mean charges of an element differed by 0.01 e in the median, and by about 0.3 e at most, in perchlorates, where our DFT code's match a calculation with all the electrons."}, "notes": ["A Bader charge is not an oxidation state: in a salt it's usually smaller, and in an alloy it also counts how the atoms share the space.", "Our own script averages the atoms' charges, and gives any maximum of the density on a bond between two like atoms of a non-metal or metalloid to those atoms.", "Electrons between the atoms, as in an electride, count as an atom's unless the density has a maximum there.", "The values leave out spin–orbit coupling."], "structure": {"cell": {"a": 3.52, "c": 8.672}, "sites": [["Zr", "2a", 0, 0, 0], ["Pd", "2a", 0, 0, 0.3396], ["Au", "2a", 0, 0, 0.6681]], "relaxed_in": "r²SCAN", "starting_structure": "a calculated one from the Open Quantum Materials Database"}, "values": {"mean_charges_e": {"Zr": 1.81, "Pd": -0.79, "Au": -1.02}, "mean_basin_volumes_Å3": {"Zr": 13.0, "Pd": 19.1, "Au": 21.6}}, "ground_state": {"method": "r²SCAN", "program": "our DFT code", "energy_above_hull_meV_per_atom": 0, "magnetic_order": "none"}, "run_times": {"this_property": ["Our DFT code, r²SCAN single point with Bader charges (3 atoms, 4,000 k-points): 22 s on 4 vCPUs (AMD EPYC)."]}}